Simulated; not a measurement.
{"formula": "IrPt4Cu3", "space_group": "I4/mmm", "property": "relaxed structure and formation energy", "method": {"name": "r²SCAN", "program": "dft", "known_error": "On alloys and other crystals with few anions or none in our tests, it missed measured formation enthalpies by 0.05 eV per atom and volumes by 1.5% on average. Its competing phases and elements may have used any of our builds. Put on one zero, their energies agreed within 0.13 meV per atom in nine of ten, but about one magnetic run in fifty ended in another state."}, "notes": ["A learned potential took the relaxation's first steps, and DFT finished it. No distortion of lower symmetry was looked for, except any that an order of spins or orbitals brings, so the crystal may be unstable against one.", "The values with spin–orbit coupling rest on a further run, with no atom moved. All the others leave it out.", "The hull is built from a list of measured and predicted phases of these elements, in the same method. Most of those were relaxed by a learned potential and then loosely by DFT, which in a few left the potential's cell as it was.", "In our tests the cohesive energies of 22 transition metals missed by 0.4 eV per atom on average, and a compound carries its elements' errors in proportion.", "The states at the Fermi level are averaged over about 0.1 eV.", "A label such as Cu1 counts that element's sites, in the structure's order.", "The formation energy is relative to fcc Ir, fcc Pt and fcc Cu.", "Our list of phases has no other structure of this formula, so none was compared."], "structure": {"cell": {"a": 3.843, "c": 14.961}, "sites": [["Ir", "2a", 0, 0, 0], ["Pt", "8g", 0, 0.5, 0.1264], ["Cu", "2b", 0, 0, 0.5], ["Cu", "4e", 0, 0, 0.2503]], "relaxed_in": "r²SCAN", "before_relaxation": {"source": "a calculated one from the Alexandria database", "space_group": "I4/mmm", "cell": {"a": 3.875, "c": 15.163}, "sites": [["Ir", "2a", 0, 0, 0], ["Pt", "8g", 0, 0.5, 0.126], ["Cu", "2b", 0, 0, 0.5], ["Cu", "4e", 0, 0, 0.2502]]}}, "values": {"formation_energy_eV_per_atom": -0.1, "energy_above_hull_meV_per_atom": 50, "cohesive_energy_eV_per_atom": 5.29, "band_gap_eV": 0.0, "states_at_fermi_level_per_eV_per_atom": 0.51, "unenhanced_sommerfeld_coefficient_mJ_per_K2_per_mol_of_atoms": 1.21, "density_g_per_cm3": 17.49, "volume_Å3_per_atom": 13.81, "magnetic_order": "none", "formation_energy_with_spin_orbit_eV_per_atom": -0.091, "band_gap_with_spin_orbit_eV": 0.0, "states_at_fermi_level_with_spin_orbit_per_eV_per_atom": 0.54, "dimensions_of_bonding": 3, "is_polar": false, "nearest_neighbours_Å": {"Pt–Cu": 2.66, "Ir–Pt": 2.7}, "neighbours": {"Ir": "8 Pt at 2.70 Å and 4 Cu at 2.72 Å [cuboctahedron]", "Pt": "6 Cu (2 at 2.66, 2 at 2.67 and 2 at 2.70 Å), 2 Ir at 2.70 Å and 4 Pt at 2.72 Å [cuboctahedron]", "Cu1": "8 Pt at 2.70 Å and 4 Ir at 2.72 Å [cuboctahedron]", "Cu2": "8 Pt (4 at 2.66 and 4 at 2.67 Å) and 4 Cu at 2.72 Å [cuboctahedron]"}, "shortest_distances_of_other_pairs_Å": {"Ir–Ir": 3.84}, "lowest_mixture_of_other_formulas": [{"formula": "PtCu", "space_group": "R-3m", "share_of_atoms": 0.625, "formation_energy_eV_per_atom": -0.184, "structure_is_from": "the Materials Project"}, {"formula": "Pt3Cu", "space_group": "Cmmm", "share_of_atoms": 0.25, "formation_energy_eV_per_atom": -0.141, "structure_is_from": "Alexandria"}, {"formula": "Ir", "share_of_atoms": 0.125}], "energy_above_that_mixture_meV_per_atom": 50}, "notes_on_the_results": {"notes": ["No lower state came from starting with parallel or opposed spins."]}, "run_times": {"relaxation_and_ground_state": ["The learned potential PET-MAD, first guess at the structure, which DFT may not use (8 atoms): 12 s on 4 vCPUs (AMD EPYC).", "r²SCAN single point, 9 runs: from 7 s (8 atoms, 400 k-points, light settings) to 24 s (16 atoms, 196 k-points, spin-polarised, light settings) on 4 vCPUs (AMD EPYC), summing to 1.7 min.", "r²SCAN single point, 2 runs (16 atoms, spin-polarised, light settings): 11 s (200 k-points) and 25 s (288 k-points) on 16 vCPUs (AMD EPYC).", "r²SCAN relaxation (8 atoms, 400 k-points, 5 steps): 18 s on 4 vCPUs (AMD EPYC).", "r²SCAN single point with band energies (8 atoms, 400 k-points, bands at 172 k-points): 18 s on 4 vCPUs (AMD EPYC).", "r²SCAN single point with density of states (8 atoms, 243 k-points, 1,944-point k-mesh for the density of states): 22 s on 4 vCPUs (AMD EPYC).", "r²SCAN+SOC single point with density of states (8 atoms, 243 k-points, 1,944-point k-mesh for the density of states): 21 s on 16 vCPUs (AMD EPYC).", "Together these used 27 vCPU-minutes."]}}